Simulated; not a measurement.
{"series": "A molecule parts over two of the surface's atoms (the etchant: HX; the proton's relay: none; the surface: bare rutile GeO₂(110); the earlier steps: 1 × HX on one O; the atoms to which its halves are drawn: Ge and OH)", "what_changes": "the halogen X", "about": "These values are gathered from the members' own records, and the series may have further members that aren't given here. A pair of members is compared in the methods that have both. The methods disagree on it if two put it in opposite orders, each by more than any stated margin, and it's otherwise too close to tell if one is within that margin. Signs are counted likewise. A percentage is null where the mean size is within the margin. Agreement between methods doesn't show that they're right.", "quantities": [{"quantity": "the barrier from the lowest earlier minimum on the surface to the saddle, in eV", "methods_and_checks": ["Plane-wave PAW DFT on slabs in VASP 6.6.1, with no zero-point terms. A learned potential proposed the structures, r²SCAN+rVV10 converged them, and any other method is a single point on those. This sort of step hasn't been checked against measurements. Where 17 saddles from the same search were set against experiments, mostly for small molecules on silicon and metals, r²SCAN+rVV10's energy from the gas was off by 0.38 eV on average (70% of their mean size), and too low in 16. These checks, and any counts of repeated searches, are from calculations in our DFT code, another code. The quickest 26 of 28 steps that were searched afresh in both codes had the same sort of outcome, though in one a search found only a part of the path. Their r²SCAN+rVV10 barriers and other energies differed by a mean 0.018 eV (under 2%), and by at most 0.05 eV but for two reaction energies (0.13 and 0.28 eV), whose searches probably found different products. The other 2 weren't compared. RPBE has no dispersion term, so can put a state that dispersion binds, as it does a large adsorbed molecule, far too high. The methods' agreement is therefore also counted without it."], "members": [{"member": "Cl", "note": "Its own record lists a doubt.", "r²SCAN+rVV10": 0.09, "HSE06-D3(BJ)": 0.12, "rev-vdW-DF2": 0.09, "RPBE": 0.18}, {"member": "Br", "note": "Its own record lists a doubt.", "r²SCAN+rVV10": 0.05, "HSE06-D3(BJ)": 0.08, "rev-vdW-DF2": 0.06, "RPBE": 0.14}], "agreement": {"margin": 0.03, "all methods but RPBE": {"on_each_member's_sign": {"agree": 2, "disagree": 0}, "on_each_pair's_order": {"agree": 0, "disagree": 0, "too_close_to_tell": 1}}, "all methods": {"on_each_member's_sign": {"agree": 2, "disagree": 0}, "on_each_pair's_order": {"agree": 0, "disagree": 0, "too_close_to_tell": 1}}, "HSE06-D3(BJ) against r²SCAN+rVV10": {"on_each_member's_sign": {"agree": 2, "disagree": 0}, "on_each_pair's_order": {"agree": 1, "disagree": 0}, "mean_difference": 0.03, "mean_absolute_difference_as_percent_of_the_mean_size": 42.9, "mean_absolute_difference_in_changes_between_members_as_percent_of_their_mean_size": 0.0}, "rev-vdW-DF2 against r²SCAN+rVV10": {"on_each_member's_sign": {"agree": 2, "disagree": 0}, "on_each_pair's_order": {"agree": 0, "disagree": 0, "too_close_to_tell": 1}, "mean_difference": 0.005, "mean_absolute_difference_as_percent_of_the_mean_size": 7.1, "mean_absolute_difference_in_changes_between_members_as_percent_of_their_mean_size": 25.0}, "RPBE against r²SCAN+rVV10": {"on_each_member's_sign": {"agree": 2, "disagree": 0}, "on_each_pair's_order": {"agree": 1, "disagree": 0}, "mean_difference": 0.09, "mean_absolute_difference_as_percent_of_the_mean_size": 128.6, "mean_absolute_difference_in_changes_between_members_as_percent_of_their_mean_size": 0.0}}}, {"quantity": "the largest rise on the whole way from the reactants to the products, any desorption included, in eV", "methods_and_checks": ["Plane-wave PAW DFT on slabs in VASP 6.6.1, with no zero-point terms. A learned potential proposed the structures, r²SCAN+rVV10 converged them, and any other method is a single point on those. This sort of step hasn't been checked against measurements. Where 17 saddles from the same search were set against experiments, mostly for small molecules on silicon and metals, r²SCAN+rVV10's energy from the gas was off by 0.38 eV on average (70% of their mean size), and too low in 16. These checks, and any counts of repeated searches, are from calculations in our DFT code, another code. The quickest 26 of 28 steps that were searched afresh in both codes had the same sort of outcome, though in one a search found only a part of the path. Their r²SCAN+rVV10 barriers and other energies differed by a mean 0.018 eV (under 2%), and by at most 0.05 eV but for two reaction energies (0.13 and 0.28 eV), whose searches probably found different products. The other 2 weren't compared. RPBE has no dispersion term, so can put a state that dispersion binds, as it does a large adsorbed molecule, far too high. The methods' agreement is therefore also counted without it."], "members": [{"member": "Cl", "note": "Its own record lists a doubt. In r²SCAN+rVV10 its surface after the step lies 0.99 eV above the lowest product found, so a better way to the gas may need up to that much less.", "r²SCAN+rVV10": 2.28, "HSE06-D3(BJ)": 2.07, "rev-vdW-DF2": 2.01, "RPBE": 1.27}, {"member": "Br", "note": "Its own record lists a doubt. In r²SCAN+rVV10 its surface after the step lies 0.79 eV above the lowest product found, so a better way to the gas may need up to that much less.", "r²SCAN+rVV10": 2.28, "HSE06-D3(BJ)": 2.07, "rev-vdW-DF2": 2.0, "RPBE": 1.2}], "agreement": {"margin": 0.03, "all methods but RPBE": {"on_each_member's_sign": {"agree": 2, "disagree": 0}, "on_each_pair's_order": {"agree": 0, "disagree": 0, "too_close_to_tell": 1}}, "all methods": {"on_each_member's_sign": {"agree": 2, "disagree": 0}, "on_each_pair's_order": {"agree": 0, "disagree": 0, "too_close_to_tell": 1}}, "HSE06-D3(BJ) against r²SCAN+rVV10": {"on_each_member's_sign": {"agree": 2, "disagree": 0}, "on_each_pair's_order": {"agree": 0, "disagree": 0, "too_close_to_tell": 1}, "mean_difference": -0.21, "mean_absolute_difference_as_percent_of_the_mean_size": 9.2, "mean_absolute_difference_in_changes_between_members_as_percent_of_their_mean_size": null}, "rev-vdW-DF2 against r²SCAN+rVV10": {"on_each_member's_sign": {"agree": 2, "disagree": 0}, "on_each_pair's_order": {"agree": 0, "disagree": 0, "too_close_to_tell": 1}, "mean_difference": -0.275, "mean_absolute_difference_as_percent_of_the_mean_size": 12.1, "mean_absolute_difference_in_changes_between_members_as_percent_of_their_mean_size": null}, "RPBE against r²SCAN+rVV10": {"on_each_member's_sign": {"agree": 2, "disagree": 0}, "on_each_pair's_order": {"agree": 0, "disagree": 0, "too_close_to_tell": 1}, "mean_difference": -1.04, "mean_absolute_difference_as_percent_of_the_mean_size": 45.8, "mean_absolute_difference_in_changes_between_members_as_percent_of_their_mean_size": null}}}, {"quantity": "the saddle's energy from the gas, in eV", "methods_and_checks": ["Plane-wave PAW DFT on slabs in VASP 6.6.1, with no zero-point terms. A learned potential proposed the structures, r²SCAN+rVV10 converged them, and any other method is a single point on those. This sort of step hasn't been checked against measurements. Where 17 saddles from the same search were set against experiments, mostly for small molecules on silicon and metals, r²SCAN+rVV10's energy from the gas was off by 0.38 eV on average (70% of their mean size), and too low in 16. These checks, and any counts of repeated searches, are from calculations in our DFT code, another code. The quickest 26 of 28 steps that were searched afresh in both codes had the same sort of outcome, though in one a search found only a part of the path. Their r²SCAN+rVV10 barriers and other energies differed by a mean 0.018 eV (under 2%), and by at most 0.05 eV but for two reaction energies (0.13 and 0.28 eV), whose searches probably found different products. The other 2 weren't compared. RPBE has no dispersion term, so can put a state that dispersion binds, as it does a large adsorbed molecule, far too high. The methods' agreement is therefore also counted without it."], "members": [{"member": "Cl", "note": "Its own record lists a doubt.", "r²SCAN+rVV10": -0.5, "HSE06-D3(BJ)": -0.43, "rev-vdW-DF2": -0.41, "RPBE": 0.26}, {"member": "Br", "note": "Its own record lists a doubt.", "r²SCAN+rVV10": -0.56, "HSE06-D3(BJ)": -0.54, "rev-vdW-DF2": -0.48, "RPBE": 0.22}], "agreement": {"margin": 0.03, "all methods but RPBE": {"on_each_member's_sign": {"agree": 2, "disagree": 0}, "on_each_pair's_order": {"agree": 1, "disagree": 0}}, "all methods": {"on_each_member's_sign": {"agree": 0, "disagree": 2}, "on_each_pair's_order": {"agree": 1, "disagree": 0}}, "HSE06-D3(BJ) against r²SCAN+rVV10": {"on_each_member's_sign": {"agree": 2, "disagree": 0}, "on_each_pair's_order": {"agree": 1, "disagree": 0}, "mean_difference": 0.045, "mean_absolute_difference_as_percent_of_the_mean_size": 8.5, "mean_absolute_difference_in_changes_between_members_as_percent_of_their_mean_size": 83.3}, "rev-vdW-DF2 against r²SCAN+rVV10": {"on_each_member's_sign": {"agree": 2, "disagree": 0}, "on_each_pair's_order": {"agree": 1, "disagree": 0}, "mean_difference": 0.085, "mean_absolute_difference_as_percent_of_the_mean_size": 16.0, "mean_absolute_difference_in_changes_between_members_as_percent_of_their_mean_size": 16.7}, "RPBE against r²SCAN+rVV10": {"on_each_member's_sign": {"agree": 0, "disagree": 2}, "on_each_pair's_order": {"agree": 1, "disagree": 0}, "mean_difference": 0.77, "mean_absolute_difference_as_percent_of_the_mean_size": 145.3, "mean_absolute_difference_in_changes_between_members_as_percent_of_their_mean_size": 33.3}}}, {"quantity": "the adsorption energy, in eV", "methods_and_checks": ["Plane-wave PAW DFT on slabs in VASP 6.6.1, with no zero-point terms. A learned potential proposed the structures, r²SCAN+rVV10 converged them, and any other method is a single point on those. This sort of step hasn't been checked against measurements. Where 17 saddles from the same search were set against experiments, mostly for small molecules on silicon and metals, r²SCAN+rVV10's energy from the gas was off by 0.38 eV on average (70% of their mean size), and too low in 16. These checks, and any counts of repeated searches, are from calculations in our DFT code, another code. The quickest 26 of 28 steps that were searched afresh in both codes had the same sort of outcome, though in one a search found only a part of the path. Their r²SCAN+rVV10 barriers and other energies differed by a mean 0.018 eV (under 2%), and by at most 0.05 eV but for two reaction energies (0.13 and 0.28 eV), whose searches probably found different products. The other 2 weren't compared. RPBE has no dispersion term, so can put a state that dispersion binds, as it does a large adsorbed molecule, far too high. The methods' agreement is therefore also counted without it."], "members": [{"member": "Cl", "note": "Its own record lists a doubt.", "r²SCAN+rVV10": -0.59, "HSE06-D3(BJ)": -0.55, "rev-vdW-DF2": -0.5, "RPBE": 0.08}, {"member": "Br", "note": "Its own record lists a doubt.", "r²SCAN+rVV10": -0.61, "HSE06-D3(BJ)": -0.62, "rev-vdW-DF2": -0.54, "RPBE": 0.08}], "agreement": {"margin": 0.03, "all methods but RPBE": {"on_each_member's_sign": {"agree": 2, "disagree": 0}, "on_each_pair's_order": {"agree": 0, "disagree": 0, "too_close_to_tell": 1}}, "all methods": {"on_each_member's_sign": {"agree": 0, "disagree": 2}, "on_each_pair's_order": {"agree": 0, "disagree": 0, "too_close_to_tell": 1}}, "HSE06-D3(BJ) against r²SCAN+rVV10": {"on_each_member's_sign": {"agree": 2, "disagree": 0}, "on_each_pair's_order": {"agree": 0, "disagree": 0, "too_close_to_tell": 1}, "mean_difference": 0.015, "mean_absolute_difference_as_percent_of_the_mean_size": 4.2, "mean_absolute_difference_in_changes_between_members_as_percent_of_their_mean_size": null}, "rev-vdW-DF2 against r²SCAN+rVV10": {"on_each_member's_sign": {"agree": 2, "disagree": 0}, "on_each_pair's_order": {"agree": 0, "disagree": 0, "too_close_to_tell": 1}, "mean_difference": 0.08, "mean_absolute_difference_as_percent_of_the_mean_size": 13.3, "mean_absolute_difference_in_changes_between_members_as_percent_of_their_mean_size": null}, "RPBE against r²SCAN+rVV10": {"on_each_member's_sign": {"agree": 0, "disagree": 2}, "on_each_pair's_order": {"agree": 0, "disagree": 0, "too_close_to_tell": 1}, "mean_difference": 0.68, "mean_absolute_difference_as_percent_of_the_mean_size": 113.3, "mean_absolute_difference_in_changes_between_members_as_percent_of_their_mean_size": null}}}, {"quantity": "the reaction energy, in eV", "methods_and_checks": ["Plane-wave PAW DFT on slabs in VASP 6.6.1, with no zero-point terms. A learned potential proposed the structures, r²SCAN+rVV10 converged them, and any other method is a single point on those. This sort of step hasn't been checked against measurements. Where 17 saddles from the same search were set against experiments, mostly for small molecules on silicon and metals, r²SCAN+rVV10's energy from the gas was off by 0.38 eV on average (70% of their mean size), and too low in 16. These checks, and any counts of repeated searches, are from calculations in our DFT code, another code. The quickest 26 of 28 steps that were searched afresh in both codes had the same sort of outcome, though in one a search found only a part of the path. Their r²SCAN+rVV10 barriers and other energies differed by a mean 0.018 eV (under 2%), and by at most 0.05 eV but for two reaction energies (0.13 and 0.28 eV), whose searches probably found different products. The other 2 weren't compared. RPBE has no dispersion term, so can put a state that dispersion binds, as it does a large adsorbed molecule, far too high. The methods' agreement is therefore also counted without it."], "members": [{"member": "Cl", "note": "Its own record lists a doubt. It's to the lowest product found. The path's own is +1.63 eV in r²SCAN+rVV10.", "r²SCAN+rVV10": 0.64, "HSE06-D3(BJ)": 0.5, "rev-vdW-DF2": 0.57, "RPBE": 0.63}, {"member": "Br", "note": "Its own record lists a doubt. It's to the lowest product found. The path's own is +1.53 eV in r²SCAN+rVV10.", "r²SCAN+rVV10": 0.74, "HSE06-D3(BJ)": 0.51, "rev-vdW-DF2": 0.62, "RPBE": 0.72}], "agreement": {"margin": 0.03, "all methods but RPBE": {"on_each_member's_sign": {"agree": 2, "disagree": 0}, "on_each_pair's_order": {"agree": 0, "disagree": 0, "too_close_to_tell": 1}}, "all methods": {"on_each_member's_sign": {"agree": 2, "disagree": 0}, "on_each_pair's_order": {"agree": 0, "disagree": 0, "too_close_to_tell": 1}}, "HSE06-D3(BJ) against r²SCAN+rVV10": {"on_each_member's_sign": {"agree": 2, "disagree": 0}, "on_each_pair's_order": {"agree": 0, "disagree": 0, "too_close_to_tell": 1}, "mean_difference": -0.185, "mean_absolute_difference_as_percent_of_the_mean_size": 26.8, "mean_absolute_difference_in_changes_between_members_as_percent_of_their_mean_size": 90.0}, "rev-vdW-DF2 against r²SCAN+rVV10": {"on_each_member's_sign": {"agree": 2, "disagree": 0}, "on_each_pair's_order": {"agree": 1, "disagree": 0}, "mean_difference": -0.095, "mean_absolute_difference_as_percent_of_the_mean_size": 13.8, "mean_absolute_difference_in_changes_between_members_as_percent_of_their_mean_size": 50.0}, "RPBE against r²SCAN+rVV10": {"on_each_member's_sign": {"agree": 2, "disagree": 0}, "on_each_pair's_order": {"agree": 1, "disagree": 0}, "mean_difference": -0.015, "mean_absolute_difference_as_percent_of_the_mean_size": 2.2, "mean_absolute_difference_in_changes_between_members_as_percent_of_their_mean_size": 10.0}}}]}